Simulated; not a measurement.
{"formula": "CsBaVSe4", "space_group": "P2_1/m", "property": "effective masses", "method": {"name": "r²SCAN+rVV10 without spin–orbit coupling or phonons, as the bare bands' conductivity masses, averaged over each edge's carriers at 300 K", "program": "The DFT code and BoltzTraP2 26.3.1"}, "notes": ["A carrier's mass is the harmonic mean over directions.", "The distance to the next band is the least at one k-point, among the states within 0.1 eV of the edge.", "Coordinates of k are in the reciprocal axes of the conventional cell.", "The remaining notes are on the crystal's structure and ground state.", "The gap in r²SCAN+rVV10 is typically 20 to 30% too narrow, by our tests."], "caution": "Some of these results are doubtful; see the notes after them.", "values": {"electron_mass_mₑ": 3.4, "electron_masses_by_direction_mₑ": {"along b": 2.4, "at 6° from a": 3.6, "at 6° from the normal to the ab plane": 5.4}, "electron_density_of_states_mass_mₑ": 4.3, "effective_density_of_conduction_states_at_300_K_per_cm3": 2.2e+20, "conduction_bottom_at": "near k = (0.12, 0, −0.24)", "distance_to_the_next_conduction_band_eV": 0.0, "hole_mass_mₑ": 1.1, "hole_masses_by_direction_mₑ": {"along b": 0.49, "along a": 1.7, "normal to the ab plane": 44}, "hole_density_of_states_mass_mₑ": 2.1, "effective_density_of_valence_states_at_300_K_per_cm3": 7.4e+19, "valence_top_at": "zone-boundary point k = (0.5, 0, −0.5)", "distance_to_the_next_valence_band_eV": 0.09}, "structure": {"cell": {"a": 6.762, "b": 7.099, "c": 10.138, "beta": 110.4}, "sites": [["Cs", "2e", 0.1617, 0.25, 0.407], ["Ba", "2e", 0.2834, 0.25, 0.9735], ["V", "2e", 0.6647, 0.25, 0.7926], ["Se", "2e", 0.838, 0.25, 0.0325], ["Se", "2e", 0.89, 0.25, 0.6731], ["Se", "4f", 0.452, 0.5054, 0.737]], "relaxed_in": "r²SCAN+rVV10", "starting_structure": "a calculated one from the Alexandria database"}, "ground_state": {"method": "r²SCAN+rVV10", "program": "dft", "energy_above_hull_meV_per_atom": 0, "magnetic_order": "none"}, "notes_on_the_results": {"on_the_method": {"known_error": "We have no test on bands as narrow as its electrons', whose masses depend strongly on the functional, and whose real carriers often hop as small polarons, while in our tests the holes' masses of nine semiconductors were 13% off HSE06's."}}, "run_times": {"this_property": ["r²SCAN+rVV10 single point with band energies, 5 runs (14 atoms, 24 k-points): from 6 s (bands at 39 k-points) to 75 s (bands at 320 k-points) on 16 vCPUs, summing to 2.7 min.", "r²SCAN+rVV10 single point with band energies (14 atoms, 24 k-points, bands at 1 k-point): 20 s on 4 vCPUs (Intel Xeon).", "BoltzTraP2, band interpolation and Boltzmann transport (14 atoms, 8 bands, 520 irreducible k-points): 5 s on 4 vCPUs (Intel Xeon).", "Together these used 45 vCPU-minutes."]}}